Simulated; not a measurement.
{"formula": "NiSn2F6", "space_group": "C2/c", "property": "electronic permittivity and Born charges", "method": {"name": "HSE06 perturbation theory, with the ions held, on the structure from r²SCAN+U (U = 2.4 eV on Ni), in its magnetic order", "program": "dft", "known_error": "In our tests of HSE06 on 15 magnetic insulators, beside four in which it gave no value or didn't finish, the electronic permittivity was typically 6% from the measured one, and no crystal's mean error was much over 10%, except in two compounds of Eu, whose values were 20 and 51% too high."}, "notes": ["The indices and the reflectance, at normal incidence, hold well below the gap and above the vibrations, and the polarisability is by Clausius and Mossotti's relation. A single permittivity is a mean over directions, and the single index and the reflectance follow from the mean electronic permittivity. The principal indices are listed lowest first, and the birefringence is their spread.", "Tensors have x along a and y in the plane of a and b, and a Born tensor is that of the atom at its site's listed position, with a row for each direction of the field. An element's sites are numbered in the structure's order.", "The structure's stability wasn't tested in HSE06.", "The values leave out spin–orbit coupling.", "The remaining notes are on the crystal's structure and ground state.", "In our tests on five chlorides and bromides, the gap in r²SCAN with a U was up to 1.5 eV too narrow. We have tested no fluoride, whose gap may be several eV too narrow.", "r²SCAN+U can choose the wrong magnetic order, or give one to a crystal that really has none."], "structure": {"cell": {"a": 9.562, "b": 11.498, "c": 5.409, "beta": 105.03}, "sites": [["Ni", "4e", 0, 0.0676, 0.25], ["Sn", "8f", 0.157, 0.3727, 0.1206], ["F", "8f", 0.0957, 0.389, 0.4669], ["F", "8f", 0.118, 0.0561, 0.6174], ["F", "8f", 0.1282, 0.1933, 0.175]], "relaxed_in": "r²SCAN+U (U = 2.4 eV on Ni)", "starting_structure": "a calculated one from the Alexandria database"}, "values": {"electronic_permittivity": 2.96, "refractive_index": 1.72, "principal_refractive_indices": [1.692, 1.731, 1.743], "birefringence": 0.051, "reflectance_below_the_gap": 0.07, "electronic_polarisability_Å3_per_formula_unit": 13.6, "electronic_permittivity_tensor": [[2.99, 0, -0.01], [0, 3.04, 0], [-0.01, 0, 2.86]], "born_charges_e": [{"site": "Ni", "mean": 2.39, "tensor": [[2.4, 0, 0.09], [0, 2.47, 0], [-0.07, 0, 2.31]]}, {"site": "Sn", "mean": 2.88, "tensor": [[3.27, 0.13, -0.29], [0.05, 2.87, 0.16], [-0.24, 0.06, 2.51]]}, {"site": "F1", "mean": -1.44, "tensor": [[-1.89, -0.12, 0.52], [-0.1, -0.88, -0.35], [0.47, -0.23, -1.53]]}, {"site": "F2", "mean": -1.34, "tensor": [[-1.54, -0.5, -0.57], [-0.41, -0.97, 0.01], [-0.53, -0.15, -1.52]]}, {"site": "F3", "mean": -1.3, "tensor": [[-1.03, -0.22, 0.29], [-0.45, -2.26, 0.27], [0.34, 0.24, -0.62]]}]}, "ground_state": {"method": "r²SCAN+U", "program": "dft", "energy_above_hull_meV_per_atom": 81, "magnetic_order": "antiferromagnetic"}, "run_times": {"this_property": ["HSE06 single point (18 atoms, 12 k-points, spin-polarised): 73 s on 16 vCPUs (Intel Xeon).", "HSE06 DFPT permittivity and Born charges with their ground state (18 atoms, 12 k-points, further k-points of its own for the field's response, spin-polarised): 7.8 min on 16 vCPUs (Intel Xeon).", "Together these used 2.4 vCPU-hours."]}}